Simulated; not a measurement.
{"formula": "LiEuBr4", "space_group": "I4_1/a", "property": "magnetic ground state among collinear orders", "method": {"name": "r²SCAN+rVV10", "program": "dft", "known_error": "On compounds whose moments are Eu's in our tests, it told rightly whether a magnet has a net moment or is an antiferromagnet in 40 of 65, gave a net moment to 25 of the 51 antiferromagnets, and gave moments to all 6 that have no magnetic order. Its competing phases and elements may have used any of our builds. Put on one zero, their energies agreed within 0.13 meV per atom in nine of ten, but about one magnetic run in fifty ended in another state."}, "notes": ["The moments are spins alone, and a site's is that within a sphere whose radius is about 0.4 of its atom's shortest bond.", "The polarisation is averaged over about 0.1 eV.", "r²SCAN can make the volume of a compound of divalent Eu 5% too small. It also binds trivalent Eu too weakly, by about 0.6 eV for each Eu atom beyond its usual error, in our test against measurement."], "caution": "Some of these results are doubtful; see the notes after them.", "values": {"magnetic_order": "ferromagnetic", "kind_of_order_is_decided_in_this_method": true, "net_moment_μB_per_formula_unit": 6.0, "magnetisation_T": 0.42, "site_moments_μB": {"Eu": 6.38, "Br": -0.09}, "spin_polarisation_at_fermi_level_percent": 95, "whole_band_gap_of_the_insulating_spin_eV": 4.8, "list_of_orders": [{"order": "parallel spins", "energy_meV_per_magnetic_atom": 0}, {"order": "spins opposed in all of the Eu–Eu pairs at 4.91 Å and none at 6.92 Å", "energy_meV_per_magnetic_atom": 6.9}, {"order": "spins opposed in 1/4 of the Eu–Eu pairs at 4.91 Å and half at 6.92 Å", "energy_meV_per_magnetic_atom": 7.2}, {"order": "spins opposed in 3/4 of the Eu–Eu pairs at 4.91 Å and half at 6.92 Å", "energy_meV_per_magnetic_atom": 7.5}]}, "structure": {"origin_choice": 2, "cell": {"a": 6.918, "c": 13.931}, "sites": [["Li", "4a", 0, 0.25, 0.125], ["Eu", "4b", 0, 0.25, 0.625], ["Br", "16f", 0.1717, 0.024, 0.7916]], "relaxed_in": "r²SCAN+rVV10", "starting_structure": "a calculated one, made by putting other elements into a structure from the Materials Project or the Crystallography Open Database and relaxing it with the learned potential PET-OMat"}, "ground_state": {"method": "r²SCAN+rVV10", "program": "dft", "energy_above_hull_meV_per_atom": 32}, "notes_on_the_results": {"notes": ["By their coarse meshes of k-points, the list's energies can be several meV off.", "Its Eu has a moment of about 6 μB, which marks it as trivalent, or nearly so. The real trivalent ion has no moment in its ground state, since its orbital moment, which is left out here, cancels its spin. r²SCAN+rVV10 also puts its one empty majority-spin 4f level at or just above the Fermi level, which closes any real gap or makes it far too narrow.", "This is the lowest state found from eight collinear starts. The list's distances and energies, per Eu, are from rougher runs with fewer k-points, on the structure relaxed from parallel spins. With the full k-points, and relaxed only where that promised a gain, the best other state lies 5.7 meV per Eu higher. The list leaves out further states, from +8.2 up.", "It is a half-metal, with its gap in the minority spin. r²SCAN puts europium's filled 4f states too high, which often closes a gap, and then makes its magnetic order and spin polarisation unreliable. In that functional the crystal's electrons nearly fill whole bands, so the real one may well be a semiconductor.", "r²SCAN+rVV10 can choose the wrong magnetic order in a metal."]}}